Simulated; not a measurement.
{"formula": "FeTi3Te6", "space_group": "R-3", "property": "band gap", "method": {"name": "HSE06, without phonons or spin–orbit coupling", "program": "dft", "known_error": "In our tests HSE06 left no gap in two magnets that are measured to have one of about 1 eV or more."}, "notes": ["The calculation keeps the crystal's symmetry, so it could miss a gap that needs orbitals or charges to order, or atoms to pair.", "The remaining notes are on the crystal's structure and ground state.", "r²SCAN can give a metal moments that are too large, or that the real one lacks, and can choose the wrong order.", "r²SCAN puts the magnetic metals Cr, Fe and Co too low in energy beside many of their compounds, so this crystal's energy above the hull may be too high."], "caution": "Some of these results are doubtful; see the notes after them.", "structure": {"cell": {"a": 6.788, "c": 19.05}, "sites": [["Fe", "3a", 0, 0, 0], ["Ti", "3b", 0, 0, 0.5], ["Ti", "6c", 0, 0, 0.1613], ["Te", "18f", 0.0022, 0.342, 0.9195]], "relaxed_in": "r²SCAN", "starting_structure": "a guess, made by putting other elements into a known structure and scaling its cell"}, "values": {"band_gap_eV": 0.0}, "ground_state": {"method": "r²SCAN", "program": "dft", "energy_above_hull_meV_per_atom": 62, "band_gap_eV": 0.0, "band_gap_with_spin_orbit_eV": 0.0, "magnetic_order": "ferrimagnetic"}, "notes_on_the_results": {"notes": ["Neither spin has a gap at the Fermi level in HSE06.", "HSE06's state is the lower of two that were found with the d or f orbitals filled differently, by 30 meV per atom."]}, "run_times": {"this_property": ["HSE06 single point with band energies (10 atoms, 4×4×4 k-mesh, bands at 5 k-points, spin-polarised): 11 min on 16 vCPUs (AMD EPYC).", "PBEsol+U single point, 3 runs (10 atoms, 16 k-points, spin-polarised): 14 s to 2.9 min each on 4 vCPUs (AMD EPYC), summing to 5.2 min.", "PBEsol+U search for the lowest filling of the orbitals (10 atoms, 16 k-points, spin-polarised, light settings): 2.9 min on 4 vCPUs (AMD EPYC).", "PBEsol+U single point, 5 runs (10 atoms, 16 k-points, spin-polarised): 8 to 30 s each on 4 vCPUs (AMD EPYC), summing to 1.7 min.", "HSE06 single point with band energies (10 atoms, 4×4×4 k-mesh, bands at 5 k-points, spin-polarised): 3.2 min on 16 vCPUs (AMD EPYC).", "Together these used 4.5 vCPU-hours."]}}